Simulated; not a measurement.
{"property": "how strain changes a hop's barrier", "host": "wurtzite GaN", "formula": "GaN", "defect": "an interstitial Mg", "symbol": "Mg_i", "method": "Plane-wave PAW DFT, in a supercell of 156 sites with one k-point away from Γ, Gaussian smearing of 0.01 eV and no symmetry, at 0 K and without vibrations, dispersion or spin–orbit coupling. The starts are the lowest form and the highest saddle of the lowest path for long-range travel that a search with elastic bands had found in r²SCAN, without strain and with an older build. r²SCAN relaxed the atoms to 0.005 eV/Å without strain, and to 0.01 at each strain of the series. The saddle, to twice those forces, came from a minimum-mode search that tested its curvature and order once but not its ends, and was mostly followed by relaxations across that mode and our own Newton steps along it. HSE06 and PBEsol each moved the atoms again, without strain. Each method has its own lattice and elastic constants, and its cutoff's middle is 570 eV in r²SCAN, 510 eV in HSE06 and 510 eV in PBEsol. Each relaxed cell was searched for lower electronic states. A strained one starts from the unstrained structure and magnetic order, so another form may come lower under strain. Dipoles come from the stress less the perfect supercell's, averaged over the defect's own symmetry. Charged formation energies have Kumagai and Oba's correction, with r²SCAN's static permittivity and its slope in the strain. Their dipoles take the band edge's own slope, in place of the program's estimated offset. A barrier is a plain difference of energies.", "known_error": "This kind missed its check against measurements. The main methods missed five measured migration volumes, all small, by 93% of their mean size on average. Only one was in a host with a gap, germanium, where r²SCAN has the right sign but over twice the size. No saddle's anisotropy was checked. A migration volume can depend on the supercell's size, mostly in oxides and Ge. In r²SCAN a larger supercell changed 13 of 77 migration volumes by over 10% and 0.5 Å³, with a median of 19% among those. Ten of them were among the 32 in oxides, and two among the five in Ge.", "definitions": "Strain and stress are positive in tension. The conventional cell's a lies along x and its b in the plane of x and y, and tensors are listed as xx, yy, zz, yz, xz and xy. The elastic dipole is minus the formation energy's slope in the strain, with the atoms' chemical potentials fixed. The relaxation volume is that energy's slope in the pressure, where 1 Å³ is 6.24 meV/GPa. It's the crystal's change of volume at a fixed number of sites. An atom's listed neighbours are only its nearest, and may leave out bonds that are over about a tenth longer. A charged defect's values depend on where its electrons go, and have the Fermi level tied to the valence band's top unless they name the conduction band. Where a strain splits either edge, dipoles and slopes take its mean. The barrier is the saddle's energy over the lowest form's, which needn't lie beside it, and leaves out the defect's formation. The migration dipole is the saddle's less the mean over the lowest form's orientations, and a positive migration volume means that pressure raises the barrier. Under biaxial strain the crystal is a film on the named plane with a free face, and under uniaxial stress a bar along the named direction with free sides, both by linear elasticity.", "notes": ["Another path's top lay within 0.15 eV of this saddle, and could come lower under strain.", "This charge needn't be the stable one at a given Fermi level."], "host_crystal": {"space_group": "P6_3mc", "a_b_c_Å": {"r²SCAN": [3.184, 3.184, 5.184], "HSE06": [3.185, 3.185, 5.178], "PBEsol": [3.183, 3.183, 5.185]}, "volume_per_atom_Å3": {"r²SCAN": 11.38, "HSE06": 11.37, "PBEsol": 11.37}, "bulk_modulus_GPa": {"r²SCAN": 196, "HSE06": 199, "PBEsol": 189}, "elastic_constants_in_r²SCAN_GPa": {"C11": 362, "C12": 133, "C13": 94, "C33": 400, "C44": 98, "C66": 115}, "band_gap_eV": {"r²SCAN": 2.37, "HSE06": 3.22, "PBEsol": 1.89}, "gap_under_pressure_meV_per_GPa": {"r²SCAN": 35.7, "HSE06": 38.6, "PBEsol": 34.9}}, "lowest_form": {"charge": 2, "net_spin_μB": 0, "structure_in_r²SCAN": {"point_group_within_0.1_Å": "3m", "in_words": "One Mg lies between the sites, with 3 N at 2.04 Å, 3 Ga at 2.35 Å, 3 N at 2.37 to 2.38 Å and 3 Ga at 2.58 to 2.59 Å.", "nearest_atoms_Å": ["Mg 0.00 0.00 0.00", "N 1.57 -0.90 0.94", "N -1.57 -0.90 0.94", "N 0.00 1.81 0.94", "Ga 1.79 -1.03 -1.11", "Ga -1.79 -1.03 -1.12", "Ga 0.00 2.06 -1.11", "N 0.00 -1.78 -1.56", "N 1.55 0.90 -1.56", "N -1.55 0.90 -1.56", "Ga 0.00 -1.94 1.70", "Ga 1.69 0.98 1.71", "Ga -1.69 0.97 1.70"]}, "Bader_charges_and_volumes_in_r²SCAN": "Mg +1.69 e and 4.2 Å³; the perfect host's Ga +1.67 e and 9.2 Å³; the perfect host's N -1.67 e and 13.6 Å³", "elastic_dipole_eV": {"r²SCAN": [17.4, 17.4, 7.6, 0.0, 0.0, 0.0], "HSE06": [16.5, 16.5, 7.0, 0.0, 0.0, 0.0], "PBEsol": [17.2, 17.2, 7.4, 0.0, 0.0, 0.0]}, "relaxation_volume_Å3": {"r²SCAN": 11.5, "HSE06": 10.7, "PBEsol": 11.8}, "relaxation_volume_with_the_Fermi_level_at_the_conduction_band_Å3": {"r²SCAN": 23.0, "HSE06": 23.1, "PBEsol": 23.0}}, "saddle": {"charge": 2, "net_spin_μB": 0, "structure_in_r²SCAN": {"point_group_within_0.1_Å": "3m", "in_words": "One Mg lies between the sites, with 3 N at 1.90 to 1.91 Å and 3 Ga at 2.27 Å. The host's other largest moves are Ga by 0.41 Å, Ga by 0.41 Å and Ga by 0.41 Å.", "nearest_atoms_Å": ["Mg 0.00 0.00 0.00", "N 1.62 -0.94 -0.33", "N 0.01 1.88 -0.33", "N -1.63 -0.94 -0.33", "Ga 1.94 1.12 0.39", "Ga 0.00 -2.23 0.39", "Ga -1.94 1.11 0.39"]}, "Bader_charges_and_volumes_in_r²SCAN": "Mg +1.67 e and 4.5 Å³", "elastic_dipole_eV": {"r²SCAN": [26.4, 26.4, 8.9, 0.0, 0.0, 0.0], "HSE06": [25.6, 25.6, 8.3, 0.0, 0.0, 0.0], "PBEsol": [25.8, 25.8, 8.6, 0.0, 0.0, 0.0]}, "relaxation_volume_Å3": {"r²SCAN": 16.8, "HSE06": 16.0, "PBEsol": 17.1}, "relaxation_volume_with_the_Fermi_level_at_the_conduction_band_Å3": {"r²SCAN": 28.2, "HSE06": 28.3, "PBEsol": 28.3}}, "hop": {"largest_moves_between_its_ends": "Mg by (0.0, 0.0, 2.6) Å", "barrier_eV": {"r²SCAN": 2.04, "HSE06": 2.1, "PBEsol": 1.95}, "migration_dipole_eV": {"r²SCAN": [9.0, 9.0, 1.3, 0.0, 0.0, 0.0], "HSE06": [9.1, 9.1, 1.3, 0.0, 0.0, 0.0], "PBEsol": [8.7, 8.7, 1.2, 0.0, 0.0, 0.0]}, "migration_volume_Å3": {"r²SCAN": 5.3, "HSE06": 5.2, "PBEsol": 5.2}, "slopes_of_the_barrier": {"meV_per_%_of_biaxial_strain": {"(0 0 1)": {"r²SCAN": -175, "HSE06": -176, "PBEsol": -167}}, "meV_per_%_of_strain_under_uniaxial_stress": {"[1 0 0]": {"r²SCAN": -59, "HSE06": -60, "PBEsol": -56}}}, "classical_rates_with_an_assumed_prefactor_of_1e13_per_s": {"at_400_°C": {"log10_of_hops_per_s": {"r²SCAN": -2.3, "HSE06": -2.7, "PBEsol": -1.6}, "factor_at_1_GPa_of_pressure": {"r²SCAN": 0.57, "HSE06": 0.57, "PBEsol": 0.57}, "range_of_the_methods_in_decades": 1.1}, "at_1000_°C": {"log10_of_hops_per_s": {"r²SCAN": 4.9, "HSE06": 4.7, "PBEsol": 5.3}, "factor_at_1_GPa_of_pressure": {"r²SCAN": 0.74, "HSE06": 0.74, "PBEsol": 0.74}, "range_of_the_methods_in_decades": 0.6}}}, "agreement_of_the_methods": "Each of the defect's volumes and slopes has 3 methods. Of the 7 that aren't close to zero, they agree on every sign, and their range is a median 5% of the largest size.", "series_in_r²SCAN": {"hydrostatic_pressure": {"volume_change_%": [-1.5, 0.0, 1.5], "pressure_GPa": [3.05, 0.0, -2.84], "lowest_form": {"mean_distance_from_Mg_to_its_3_nearest_N_Å": [2.033, 2.038, 2.042]}, "saddle": {"mean_distance_from_Mg_to_its_3_nearest_N_Å": [1.895, 1.905, 1.915]}, "barrier_eV": [2.143, 2.045, 1.95]}, "biaxial_strain_on_(0 0 1)": {"strain_%": [-2.0, -1.0, 0.0, 1.0, 2.0], "stress_GPa": [-9.67, -4.67, 0.0, 4.32, 8.31], "volume_change_per_unit_strain": 1.53, "lowest_form": {"mean_distance_from_Mg_to_its_3_nearest_N_Å": [2.01, 2.024, 2.038, 2.052, 2.066]}, "saddle": {"mean_distance_from_Mg_to_its_3_nearest_N_Å": [1.877, 1.891, 1.905, 1.919, 1.933]}, "barrier_eV": [2.409, 2.223, 2.045, 1.874, 1.711]}, "uniaxial_stress_along_[1 0 0]": {"strain_%": [-1.0, 0.0, 1.0], "stress_GPa": [-3.1, 0.0, 2.98], "volume_change_per_unit_strain": 0.52, "lowest_form": {"mean_distance_from_Mg_to_its_3_nearest_N_Å": [2.033, 2.038, 2.042]}, "saddle": {"mean_distance_from_Mg_to_its_3_nearest_N_Å": [1.9, 1.905, 1.909]}, "barrier_eV": [2.104, 2.045, 1.987]}}, "run_times": ["r²SCAN relaxation and search for lower states of the perfect supercell, in the DFT code (156 atoms): 181 s on 8 vCPUs (AMD EPYC).", "r²SCAN relaxation and search for lower states, in the DFT code (157 atoms): 168 s on 8 vCPUs (AMD EPYC).", "r²SCAN relaxations and searches for lower states under strain of the perfect supercell, in the DFT code, 3 runs (156 atoms): 207 to 513 s each on 8 vCPUs (AMD EPYC).", "r²SCAN relaxations and searches for lower states under strain, in the DFT code (157 atoms): 1,169 s on 8 vCPUs (AMD EPYC).", "r²SCAN saddle search and search for lower states, in the DFT code (157 atoms): 462 s on 8 vCPUs (AMD EPYC).", "r²SCAN saddle searches and searches for lower states under strain, in the DFT code (157 atoms): 1,037 s on 8 vCPUs (AMD EPYC).", "HSE06 relaxation and search for lower states of the perfect supercell, in the DFT code (156 atoms): 30 s on one H200.", "HSE06 relaxation and search for lower states, in the DFT code (157 atoms): 33 s on one H200.", "HSE06 saddle search and search for lower states, in the DFT code (157 atoms): 37 s on one H200.", "PBEsol relaxation and search for lower states of the perfect supercell, in the DFT code (156 atoms): 77 s on 8 vCPUs (AMD EPYC).", "PBEsol relaxation and search for lower states, in the DFT code (157 atoms): 107 s on 8 vCPUs (AMD EPYC).", "PBEsol saddle search and search for lower states, in the DFT code (157 atoms): 79 s on 8 vCPUs (AMD EPYC)."]}